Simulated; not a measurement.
{"formula": "ZrCoBi", "space_group": "F-43m", "property": "point defect", "of": {"defect": "Sb on Bi's site"}, "method": {"name": "r²SCAN supercell at one k-point, searched from several starting structures in PBEsol, corrected for its size, and set against HSE06's band edges", "program": "VASP 6.6.1, with our DFT code for the band edges and the permittivity, and pydefect 0.10.1 for the correction", "known_error": "This sort of defect wasn't checked systematically, but donors' levels deeper than 0.1 eV were 0.4 eV from measured ones on average, and anion vacancies' 0.6 eV; formation energies were 0.5 eV off for Schottky and Frenkel pairs, nearly all in halides, and a like calculation of neutral oxygen vacancies was 0.8 eV off."}, "notes": ["An electron that might trap itself beside it wasn't sought. Only the nearest neighbours are listed, so longer bonds may be left out. HSE06 may make the gap of a non-magnetic compound of Co far too wide, as it does pyrite's by over 1 eV, so levels may lie nearer one edge or both than is given. The edges' error also passes into the formation energies of charged states, and of those with a shallow or localised carrier."], "caution": "The crystal's structure or ground state is in some doubt; see the notes after the results.", "structure": {"cell": {"a": 6.184}, "sites": [["Zr", "4a", 0, 0, 0], ["Co", "4c", 0.25, 0.25, 0.25], ["Bi", "4b", 0.5, 0.5, 0.5]], "relaxed_in": "r²SCAN", "starting_structure": "a calculated one from the Materials Project"}, "values": {"host_band_gap_eV": 1.31, "stable_charges": [0], "transition_levels": [], "formation_energy_with_fermi_level_at_valence_band_top_eV": {"0": -0.06}, "formation_energy_with_fermi_level_in_mid_gap_eV": -0.06, "growth_for_these_energies": {"favours_the_defect": "most", "chemical_potentials_from_elements_at_0_K_eV": {"Sb": -1.03, "Bi": 0.0}, "in_equilibrium_with": ["solid ZrCoSb from OQMD"]}}, "ground_state": {"method": "r²SCAN", "program": "our DFT code", "energy_above_hull_meV_per_atom": 0, "magnetic_order": "none"}, "notes_on_the_results": {"notes": ["Charges from +2 to −2 were calculated, in a supercell of 48 atoms whose images lie 10.7 Å apart. There, at one mean-value k-point, away from Γ, VASP relaxed 13 defect structures with PBEsol, and then, with r²SCAN, the best at each charge that the defect held. A relaxation stops, often at its first step in the second functional, once it is predicted to gain under 4 meV more in the first or 8 meV in the second, and that gain is counted. One that runs out of steps may have up to 50 meV left. The size correction (after Kumagai and Oba) uses a static permittivity of 28.", "Aligned by the mean electrostatic potential, HSE06's valence-band top lies 0.26 eV below r²SCAN's, and its conduction-band bottom 0.08 eV below r²SCAN's, whose gap is 1.13 eV with the supercell's settings. These values leave out spin–orbit coupling, which narrows the ground state's gap by 0.03 eV. Unless it is said below, a deep level stays put while those edges move, so its depth changes by that edge's shift.", "The defect is neutral at every Fermi level, with no level in the gap.", "At a charge of 0, it has 4 Co at 2.62 Å and 6 Zr at 3.06 Å, where Bi had 4 Co at 2.68 Å and 6 Zr at 3.09 Å.", "When neutral it costs about nothing, so it mixes freely with the host.", "The remaining notes are on the crystal's structure and ground state.", "Spin–orbit coupling narrows the gap in r²SCAN little, if at all. In our tests on such compounds of Pb, Bi or Po, that gap was typically 20 to 30% narrower than HSE06's, which may itself be too wide."]}, "run_times": {"this_property": ["Our DFT code, r²SCAN single point (3 atoms, 6×6×6 k-mesh): 4 s on 4 vCPUs (AMD EPYC).", "Our DFT code, HSE06 single point with band energies (3 atoms, 6×6×6 k-mesh, bands at 2 k-points): 18 s on 16 vCPUs (AMD EPYC).", "Our DFT code, r²SCAN single point with band energies (3 atoms, 7×7×7 k-mesh, bands at 4 k-points): 5 s on 4 vCPUs (AMD EPYC).", "Our DFT code, r²SCAN DFPT Γ-point phonons, permittivity and Born charges with their ground state (3 atoms, 6×6×6 k-mesh, further k-points of its own for the field's response): 10 s on 4 vCPUs (AMD EPYC).", "pydefect, finite-size charge corrections, 12 runs: 2 to 3 s each on 4 vCPUs (Intel Xeon), summing to 28 s.", "Its runs, timed or not, include those on the perfect crystal, and any on an element, but not those behind its hull of competing phases."]}}